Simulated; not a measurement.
{"material": "ZrNBr on phosphorene", "family": "stacked monolayers of unlike semiconductors", "design": {"first": "phosphorene", "second": "ZrNBr"}, "what": "The band offsets of one monolayer on another. The barrier for an electron is the second sheet's conduction edge less the first's, and for a hole the first's valence edge less the second's. Where a sheet's two faces are of different elements, the one named last faces the other sheet. A polar sheet's free structure may be given either way up. No sheet's stability was tested. Structures are Cartesian, in Å.", "method": "Each free sheet is relaxed in r²SCAN+rVV10 within its structure type, after a rough relaxation in PBEsol. Its band edges against the vacuum are HSE06's, with r²SCAN's shift by spin–orbit coupling. A slightly strained common cell, relaxed in r²SCAN+rVV10, adds the dipole that joining makes. It stands for a twisted or incommensurate stack, on which the spacing and binding depend. The sheets' mixing of states and screening of each other are left out, as are excitons, and an alloy is one ordered cell. All is in VASP, without spin polarisation.", "check_against_measurements": {"summary": "No barrier for electrons was scored against a measurement in this family. Five between dichalcogenides of Mo, W or Pt were missed by 0.07 eV on average (Baranowski 2017, Li 2021, Catanzaro 2023, Zhao 2024, Zhang 2025). The one that was found for another sheet, from MoS₂ into BN, is converted from two measurements for holes that disagree (Xing 2020, Huberich 2026), and the calculation is 1.3 eV under their mean. The barrier for holes failed its check, mostly through doubtful measurements that it missed by up to 2.8 eV, as from WSe₂ into SnS₂ (Zribi 2019). It was 0.4 to 0.5 eV too small into BN from three dichalcogenides (Ulstrup 2019, Sushko 2020, Magorrian 2022), and 0.4 too large from MoSe₂ into PbI₂ (Xiao 2020). From WS₂ into GaS it is 0.97 eV, against 0.58 for stoichiometric GaS and 0.92 for a sulphur-poor film (Lu 2021). The least change below is a guess from those misses. No binding energy was checked.", "properties": {"barrier for electrons": {"bar": "unchecked", "least_change_taken_as_resolved": "0.6 eV"}}, "failed": {"barrier for holes": "an error in a change of 1.12 eV, against a bar of 0.35 and 1.07 for predicting no change, mostly through three doubtful measurements among nine"}}, "caution": "Some of these results are doubtful; see the notes after them.", "first": {"name": "phosphorene", "formula": "P", "structure_type": "puckered, like black phosphorus", "edges_against_the_facing_vacuum_eV": {"r2SCAN": {"valence": -5.189, "conduction": -4.121}, "HSE06": {"valence": -5.442, "conduction": -3.887}, "HSE06_with_spin_orbit_shift": {"valence": -5.441, "conduction": -3.887}}, "edges_in_this_cell's_zone": ["0.09 Å⁻¹ from Γ", "Γ"], "gap_eV": 1.554, "least_direct_gap_eV": 1.555, "vacuum_rise_from_far_to_facing_side_eV": 0.0, "before_relaxing": {"symbols": ["P", "P", "P", "P"], "cell": [[3.2956, 0.0, 0.0], [0.0, 4.5368, 0.0], [0.0, 0.0, 16.0972]], "positions": [[0.0, 0.362944, 9.0972], [1.6478, 1.905456, 9.0972], [1.6478, 2.631344, 7.0], [0.0, -0.362944, 7.0]]}, "relaxed": {"symbols": ["P", "P", "P", "P"], "cell": [[3.280529, 0.0, 0.0], [0.0, 4.582374, 0.0], [0.0, 0.0, 16.082284]], "positions": [[0.0, 0.414175, 9.082284], [1.640265, 1.877012, 9.082284], [1.640265, 2.705361, 7.0], [0.0, 4.168199, 7.0]]}}, "second": {"name": "ZrNBr", "formula": "ZrNBr", "structure_type": "like β-ZrNCl", "edges_against_the_facing_vacuum_eV": {"r2SCAN": {"valence": -6.582, "conduction": -4.626}, "HSE06": {"valence": -6.989, "conduction": -4.391}, "HSE06_with_spin_orbit_shift": {"valence": -6.968, "conduction": -4.389}}, "edges_in_this_cell's_zone": ["0.15 Å⁻¹ from Γ", "K"], "gap_eV": 2.579, "least_direct_gap_eV": 3.064, "vacuum_rise_from_far_to_facing_side_eV": -0.0, "before_relaxing": {"symbols": ["Br", "Zr", "N", "N", "Zr", "Br"], "cell": [[3.62, 0.0, 0.0], [-1.81, 3.135012, 0.0], [0.0, 0.0, 20.678366]], "positions": [[1.81, 1.045004, 7.0], [0.0, 0.0, 9.039183], [-0.0, 2.090008, 9.489183], [0.0, 0.0, 11.189183], [-0.0, 2.090008, 11.639183], [1.81, 1.045004, 13.678366]]}, "relaxed": {"symbols": ["Br", "Zr", "N", "N", "Zr", "Br"], "cell": [[3.643729, 0.0, 0.0], [-1.821864, 3.155562, 0.0], [0.0, 0.0, 20.557215]], "positions": [[1.821864, 1.051854, 7.0], [0.0, -0.0, 8.977796], [0.0, 2.103708, 9.415787], [0.0, -0.0, 11.141428], [0.0, 2.103708, 11.579419], [1.821864, 1.051854, 13.557215]]}}, "alignment": "type II, with electrons in ZrNBr and holes in phosphorene, 0.97 eV apart", "barriers_from_first_into_second_eV": {"electron": -0.589, "hole": 1.614}, "stack": {"principal_strains": [[0.011, -0.0134], [0.0139, -0.0106]], "spacing_A": 3.514, "rigid_binding_meV_per_A2": 15.41, "rise_of_second_sheet_by_the_dipole_eV": -0.088, "before_relaxing": {"symbols": ["P", "P", "P", "P", "P", "P", "P", "P", "P", "P", "P", "P", "P", "P", "P", "P", "P", "P", "P", "P", "P", "P", "P", "P", "P", "P", "P", "P", "P", "P", "P", "P", "P", "P", "P", "P", "P", "P", "P", "P", "Br", "Zr", "N", "N", "Zr", "Br", "Br", "Zr", "N", "N", "Zr", "Br", "Br", "Zr", "N", "N", "Zr", "Br", "Br", "Zr", "N", "N", "Zr", "Br", "Br", "Zr", "N", "N", "Zr", "Br", "Br", "Zr", "N", "N", "Zr", "Br", "Br", "Zr", "N", "N", "Zr", "Br", "Br", "Zr", "N", "N", "Zr", "Br", "Br", "Zr", "N", "N", "Zr", "Br", "Br", "Zr", "N", "N", "Zr", "Br", "Br", "Zr", "N", "N", "Zr", "Br", "Br", "Zr", "N", "N", "Zr", "Br", "Br", "Zr", "N", "N", "Zr", "Br"], "cell": [[9.68741, 0.0, 0.0], [-3.826463, 15.478329, 0.0], [0.0, 0.0, 26.023499]], "positions": [[0.815969, 13.790596, 9.082284], [1.589036, 11.748646, 9.082284], [2.358678, 11.468847, 7.0], [4.303936, 12.522563, 7.0], [5.073579, 12.242763, 9.082284], [5.846647, 10.200813, 9.082284], [6.616289, 9.921014, 7.0], [-1.125863, 10.97473, 7.0], [-0.35622, 10.69493, 9.082284], [0.416847, 8.65298, 9.082284], [1.186489, 8.373181, 7.0], [3.131747, 9.426897, 7.0], [3.90139, 9.147097, 9.082284], [4.674457, 7.105147, 9.082284], [5.444099, 6.825348, 7.0], [7.389357, 7.879064, 7.0], [-1.52841, 7.599265, 9.082284], [-0.755343, 5.557315, 9.082284], [0.014299, 5.277515, 7.0], [1.959557, 6.331231, 7.0], [2.7292, 6.051432, 9.082284], [3.502268, 4.009482, 9.082284], [4.27191, 3.729682, 7.0], [6.217168, 4.783399, 7.0], [6.986811, 4.503599, 9.082284], [7.759878, 2.461649, 9.082284], [8.52952, 2.181849, 7.0], [0.787368, 3.235566, 7.0], [1.557011, 2.955766, 9.082284], [2.330078, 0.913816, 9.082284], [3.09972, 0.634016, 7.0], [5.044978, 1.687733, 7.0], [5.814621, 1.407933, 9.082284], [2.761226, 14.844312, 9.082284], [3.530868, 14.564512, 7.0], [9.302588, 0.1399, 7.0], [-3.441641, 15.338429, 9.082284], [-2.668574, 13.296479, 9.082284], [-1.898932, 13.01668, 7.0], [0.046326, 14.070396, 7.0], [5.695233, 6.520083, 19.023499], [7.780508, 6.123203, 17.045703], [6.4342, 4.535682, 16.607712], [7.780508, 6.123203, 14.882071], [6.4342, 4.535682, 14.44408], [5.695233, 6.520083, 12.466284], [5.087892, 2.948161, 19.023499], [7.173167, 2.551281, 17.045703], [5.826859, 0.96376, 16.607712], [7.173167, 2.551281, 14.882071], [5.826859, 0.96376, 14.44408], [5.087892, 2.948161, 12.466284], [3.478331, 12.473287, 19.023499], [5.563606, 12.076407, 17.045703], [4.217298, 10.488886, 16.607712], [5.563606, 12.076407, 14.882071], [4.217298, 10.488886, 14.44408], [3.478331, 12.473287, 12.466284], [2.870991, 8.901365, 19.023499], [4.956265, 8.504485, 17.045703], [3.609958, 6.916964, 16.607712], [4.956265, 8.504485, 14.882071], [3.609958, 6.916964, 14.44408], [2.870991, 8.901365, 12.466284], [2.26365, 5.329443, 19.023499], [4.348925, 4.932563, 17.045703], [3.002617, 3.345042, 16.607712], [4.348925, 4.932563, 14.882071], [3.002617, 3.345042, 14.44408], [2.26365, 5.329443, 12.466284], [1.656309, 1.75752, 19.023499], [3.741584, 1.360641, 17.045703], [-1.431187, 15.251448, 16.607712], [3.741584, 1.360641, 14.882071], [-1.431187, 15.251448, 14.44408], [1.656309, 1.75752, 12.466284], [0.654089, 14.854568, 19.023499], [2.739364, 14.457688, 17.045703], [1.393056, 12.870167, 16.607712], [2.739364, 14.457688, 14.882071], [1.393056, 12.870167, 14.44408], [0.654089, 14.854568, 12.466284], [0.046748, 11.282646, 19.023499], [2.132023, 10.885766, 17.045703], [0.785715, 9.298245, 16.607712], [2.132023, 10.885766, 14.882071], [0.785715, 9.298245, 14.44408], [0.046748, 11.282646, 12.466284], [-0.560593, 7.710724, 19.023499], [1.524682, 7.313844, 17.045703], [0.178374, 5.726323, 16.607712], [1.524682, 7.313844, 14.882071], [0.178374, 5.726323, 14.44408], [-0.560593, 7.710724, 12.466284], [8.519476, 4.138802, 19.023499], [0.917341, 3.741922, 17.045703], [9.258443, 2.154401, 16.607712], [0.917341, 3.741922, 14.882071], [9.258443, 2.154401, 14.44408], [8.519476, 4.138802, 12.466284], [7.912135, 0.56688, 19.023499], [0.31, 0.17, 17.045703], [4.824639, 14.060808, 16.607712], [0.31, 0.17, 14.882071], [4.824639, 14.060808, 14.44408], [7.912135, 0.56688, 12.466284], [-2.777495, 13.663927, 19.023499], [-0.69222, 13.267048, 17.045703], [-2.038528, 11.679526, 16.607712], [-0.69222, 13.267048, 14.882071], [-2.038528, 11.679526, 14.44408], [-2.777495, 13.663927, 12.466284], [6.302574, 10.092005, 19.023499], [-1.299561, 9.695125, 17.045703], [7.041541, 8.107604, 16.607712], [-1.299561, 9.695125, 14.882071], [7.041541, 8.107604, 14.44408], [6.302574, 10.092005, 12.466284]]}, "relaxed": {"symbols": ["P", "P", "P", "P", "P", "P", "P", "P", "P", "P", "P", "P", "P", "P", "P", "P", "P", "P", "P", "P", "P", "P", "P", "P", "P", "P", "P", "P", "P", "P", "P", "P", "P", "P", "P", "P", "P", "P", "P", "P", "Br", "Zr", "N", "N", "Zr", "Br", "Br", "Zr", "N", "N", "Zr", "Br", "Br", "Zr", "N", "N", "Zr", "Br", "Br", "Zr", "N", "N", "Zr", "Br", "Br", "Zr", "N", "N", "Zr", "Br", "Br", "Zr", "N", "N", "Zr", "Br", "Br", "Zr", "N", "N", "Zr", "Br", "Br", "Zr", "N", "N", "Zr", "Br", "Br", "Zr", "N", "N", "Zr", "Br", "Br", "Zr", "N", "N", "Zr", "Br", "Br", "Zr", "N", "N", "Zr", "Br", "Br", "Zr", "N", "N", "Zr", "Br", "Br", "Zr", "N", "N", "Zr", "Br"], "cell": [[9.68741, 0.0, 0.0], [-3.826463, 15.478329, 0.0], [0.0, 0.0, 26.166102]], "positions": [[0.811511, 13.796707, 9.095906], [1.594677, 11.735781, 9.101726], [2.353889, 11.479136, 7.008977], [4.305771, 12.514144, 7.009648], [5.072147, 12.251084, 9.097522], [5.853226, 10.189729, 9.084928], [6.614897, 9.930156, 7.0], [-1.1213, 10.96545, 7.004696], [-0.36471, 10.702907, 9.09507], [0.421912, 8.644539, 9.101645], [1.181927, 8.382154, 7.009751], [3.133251, 9.417767, 7.004742], [3.89923, 9.159763, 9.090989], [4.677632, 7.097745, 9.092841], [5.442678, 6.834214, 7.005966], [7.394691, 7.868778, 7.005995], [-1.538158, 7.61097, 9.098938], [-0.751155, 5.549751, 9.101166], [0.010308, 5.287494, 7.010002], [1.963227, 6.321592, 7.005509], [2.72533, 6.065202, 9.0931], [3.507217, 4.000359, 9.102896], [4.268552, 3.740707, 7.010517], [6.220447, 4.775259, 7.010519], [6.981075, 4.514098, 9.102266], [7.764207, 2.451028, 9.1013], [8.527011, 2.191109, 7.009487], [0.791982, 3.226452, 7.009848], [1.551454, 2.966634, 9.101262], [2.337064, 0.903516, 9.101176], [3.095164, 0.64293, 7.009441], [5.047213, 1.678444, 7.009375], [5.810261, 1.416469, 9.101038], [2.765259, 14.832117, 9.101175], [3.527844, 14.572739, 7.01044], [9.306342, 0.128887, 7.011328], [-3.446139, 15.348011, 9.104203], [-2.661306, 13.284068, 9.090516], [-1.902793, 13.026221, 7.002982], [0.049838, 14.060131, 7.006765], [5.693323, 6.519223, 19.165549], [7.78145, 6.123803, 17.189246], [6.424528, 4.527771, 16.752184], [7.791005, 6.132214, 15.026011], [6.43287, 4.536576, 14.589045], [5.699896, 6.519333, 12.61214], [5.086063, 2.946772, 19.165921], [7.17357, 2.552696, 17.188241], [5.817384, 0.955789, 16.75146], [7.18297, 2.561747, 15.026431], [5.826513, 0.965181, 14.587658], [5.090023, 2.949848, 12.608404], [3.476745, 12.471354, 19.166102], [5.56284, 12.077007, 17.187523], [4.207921, 10.479478, 16.750865], [5.571999, 12.085394, 15.025771], [4.214501, 10.487857, 14.588722], [3.477645, 12.474465, 12.608032], [2.869926, 8.90124, 19.165809], [4.957191, 8.504727, 17.18803], [3.601016, 6.907872, 16.752042], [4.964703, 8.513196, 15.025546], [3.609657, 6.915409, 14.590147], [2.868677, 8.901612, 12.61133], [2.262478, 5.328564, 19.165748], [4.350157, 4.932406, 17.189148], [2.993303, 3.335726, 16.75137], [4.358034, 4.941558, 15.026438], [3.002542, 3.344308, 14.590539], [2.263075, 5.326992, 12.612969], [1.654448, 1.756044, 19.165348], [3.742438, 1.36042, 17.188563], [-1.440749, 15.242405, 16.752106], [3.751385, 1.36947, 15.025806], [-1.431814, 15.251114, 14.5916], [1.655131, 1.757314, 12.614548], [0.65311, 14.853213, 19.165458], [2.739732, 14.459733, 17.187879], [1.383754, 12.861444, 16.752323], [2.748922, 14.467826, 15.025836], [1.393384, 12.870171, 14.589692], [0.655459, 14.859597, 12.611864], [0.044475, 11.281311, 19.1655], [2.134134, 10.887094, 17.189843], [0.776872, 9.289295, 16.75224], [2.141691, 10.895168, 15.027043], [0.786743, 9.297466, 14.592232], [0.048116, 11.28665, 12.614803], [-0.561385, 7.710566, 19.165602], [1.525905, 7.314481, 17.187623], [0.168942, 5.717239, 16.75149], [1.534524, 7.322258, 15.025984], [0.177744, 5.724983, 14.590855], [-0.557914, 7.711725, 12.613663], [8.518586, 4.138054, 19.165229], [0.918658, 3.741953, 17.187266], [-0.438396, 2.145633, 16.752521], [0.926646, 3.750131, 15.025416], [-0.431427, 2.153146, 14.591408], [8.522738, 4.13863, 12.610518], [7.910179, 0.565596, 19.165858], [0.310032, 0.170572, 17.18839], [4.814909, 14.051271, 16.751323], [0.319192, 0.178892, 15.026626], [4.823214, 14.059452, 14.588908], [7.913825, 0.568033, 12.607641], [-2.779585, 13.661823, 19.16575], [-0.690911, 13.267393, 17.188634], [-2.047993, 11.670304, 16.752085], [-0.682374, 13.27588, 15.025281], [-2.040366, 11.678625, 14.592933], [-2.778366, 13.666453, 12.615733], [6.301992, 10.091316, 19.165109], [-1.298425, 9.696079, 17.188174], [7.032218, 8.098562, 16.751954], [-1.289226, 9.703696, 15.025455], [7.039908, 8.10686, 14.591231], [6.306372, 10.093351, 12.6161]]}}, "notes_on_the_results": {"warnings": ["One barrier is too near zero for this method to settle the type of alignment."]}, "run_times": ["r²SCAN+rVV10 relaxation of a free sheet in VASP, on 10×7 k-points (4 atoms): 327 s on 16 vCPUs (Intel Xeon).", "r²SCAN and HSE06 bands of a free sheet in VASP, on 14×10 k-points (4 atoms): 232 s on 16 vCPUs (AMD EPYC).", "r²SCAN bands of a free sheet with spin–orbit coupling in VASP, on 42×30 k-points (4 atoms): 852 s on 16 vCPUs (AMD EPYC).", "r²SCAN+rVV10 relaxation of a free sheet in VASP, on 9×9 k-points (6 atoms): 498 s on 16 vCPUs (Intel Xeon).", "r²SCAN and HSE06 bands of a free sheet in VASP, on 18×18 k-points (6 atoms): 741 s on 16 vCPUs (Intel Xeon).", "r²SCAN bands of a free sheet with spin–orbit coupling in VASP, on 36×36 k-points (6 atoms): 809 s on 16 vCPUs (AMD EPYC).", "r²SCAN+rVV10 search for the stack's spacing in VASP, on 3×2 k-points (118 atoms): 2,713 s on 60 vCPUs (AMD EPYC).", "r²SCAN+rVV10 relaxation of the stack in VASP, on 3×2 k-points (118 atoms): 1,947 s on 60 vCPUs (AMD EPYC).", "r²SCAN+rVV10 energy and dipole of the stack in VASP, on 3×2 k-points (118 atoms): 1,086 s on 60 vCPUs (AMD EPYC).", "r²SCAN+rVV10 energy and dipole of the stack's lower sheet in VASP, on 3×2 k-points (40 atoms): 280 s on 60 vCPUs (AMD EPYC).", "r²SCAN+rVV10 energy and dipole of the stack's upper sheet in VASP, on 3×2 k-points (78 atoms): 1,287 s on 60 vCPUs (AMD EPYC)."]}